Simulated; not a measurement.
{"material": "amorphous Sn₀.₇Si₀.₃O₂ on GaN", "family": "amorphous insulators on GaN and silicon carbide", "design": {"channel": "GaN", "host": "Sn", "guest": "Si", "share": 0.3, "nitrogen": 0}, "what": "one periodic stack of amorphous Sn₀.₇Si₀.₃O₂ and GaN(0001), with two interfaces", "formula": "Ga120Sn28H18N120O89Si12", "method": "Quenched from the melt with the learned potential PET-MAD, and partly relaxed in r²SCAN with the channel's inner planes held. The barriers use this stack's line-up, HSE06 edges for the channel, and dielectric-dependent PBE0 edges for the vibrating glass. The channel is two mirrored halves, whose backs are capped with hydrogen and face each other across a gap.", "check_against_measurements": {"summary": "Barriers for holes were compared with 18 photoemission values from three groups, mostly of simple oxides on GaN. A change of insulator within one group's values was 0.63 eV off, against 1.03 eV for predicting no change, but among the metal oxides alone it was hardly better than predicting no change. Barriers for electrons failed the same check (1.6 eV off, no better than no change), and oxynitrides, the interface's own dipole and the other properties are unchecked.", "properties": {"barrier for holes": {"bar": "missed, with an error in a change of 0.63 eV, where 0.5 was allowed and predicting no change gives 1.03", "least_change_taken_as_resolved": "0.65 eV"}}, "failed": {"barrier for electrons": "an error in a change of 1.63 eV, against a bar of 0.50 and 1.60 for predicting no change"}}, "known_limit": "Against 12 measured cases on GaN and SiC, ten of this method's conduction edges were within about 0.8 eV, as often high as low. MgO's was about 3 eV too low, and that of an oxide of Al and Ti 1.5 eV too high. So a change in the barrier for electrons between insulators was no better than predicting none.", "caveats": ["By our own rule, a cell is partly crystallised if its cations' strongest Bragg peak is over half a perfect crystal's. Glassy ones have 0.15 to 0.4 of it, and some lie between.", "The hybrid's gaps of these glasses can miss those of real films by about 2 eV either way. Silica's is 9.9 eV against a measured 8.9 (Afanas'ev and Stesmans, 2000), and MgO's barriers on GaN are 2.3 eV for holes and 0.1 for electrons, against a measured 1.2 and 2.8 (Supardan and colleagues, 2019)."], "quench_ps": 13.8, "partly_crystallised": false, "strongest_bragg_peak_of_the_cations": 0.247, "barriers_ev": {"electrons": -0.556, "holes": 1.802}, "r2scan_gap_at_one_k_point_ev": 1.55, "largest_force_left_ev_angstrom": 0.108, "structure_from_learned_potential": {"lattice_angstrom": [[9.567, 5.524, 0.0], [-9.567, 5.524, 0.0], [0.0, 0.0, 48.171]], "sites_fractional": [["Ga", 0.9992, 0.503, 0.5841], ["Ga", 0.1673, 0.8315, 0.5818], ["Ga", 0.002, 0.0002, 0.5845], ["Ga", 0.1659, 0.3459, 0.5847], ["Ga", 0.3398, 0.6705, 0.5816], ["Ga", 0.3282, 0.1615, 0.5817], ["Ga", 0.4968, 0.499, 0.5829], ["Ga", 0.6673, 0.8366, 0.5827], ["Ga", 0.5011, 0.0053, 0.5838], ["Ga", 0.6676, 0.3331, 0.5767], ["Ga", 0.8315, 0.667, 0.5823], ["Ga", 0.8367, 0.1658, 0.5837], ["N", 0.1687, 0.6656, 0.5691], ["N", 0.3327, 0.9979, 0.5683], ["N", 0.1649, 0.1731, 0.5711], ["N", 0.3346, 0.5002, 0.5683], ["N", 0.5043, 0.842, 0.5693], ["N", 0.4977, 0.3304, 0.5697], ["N", 0.6621, 0.6666, 0.5691], ["N", 0.837, 0.9993, 0.5694], ["N", 0.6707, 0.1679, 0.5689], ["N", 0.8317, 0.5006, 0.5682], ["N", 0.0012, 0.8351, 0.5693], ["N", 0.9971, 0.3366, 0.5697], ["Ga", 0.1669, 0.6662, 0.5289], ["Ga", 0.3335, 0.9991, 0.5285], ["Ga", 0.1653, 0.1679, 0.5297], ["Ga", 0.333, 0.4995, 0.5286], ["Ga", 0.5008, 0.8347, 0.5289], ["Ga", 0.4986, 0.3333, 0.5282], ["Ga", 0.6658, 0.6668, 0.529], ["Ga", 0.8341, 0.9996, 0.5291], ["Ga", 0.6675, 0.1652, 0.5283], ["Ga", 0.8349, 0.5014, 0.528], ["Ga", 0.0004, 0.8343, 0.529], ["Ga", 0.9997, 0.334, 0.5294], ["N", 0.0, 0.5, 0.5153], ["N", 0.1667, 0.8333, 0.5153], ["N", 0.0, 0.0, 0.5153], ["N", 0.1667, 0.3333, 0.5153], ["N", 0.3333, 0.6667, 0.5153], ["N", 0.3333, 0.1667, 0.5153], ["N", 0.5, 0.5, 0.5153], ["N", 0.6667, 0.8333, 0.5153], ["N", 0.5, 0.0, 0.5153], ["N", 0.6667, 0.3333, 0.5153], ["N", 0.8333, 0.6667, 0.5153], ["N", 0.8333, 0.1667, 0.5153], ["Ga", 0.0, 0.5, 0.4746], ["Ga", 0.1667, 0.8333, 0.4746], ["Ga", 0.0, 0.0, 0.4746], ["Ga", 0.1667, 0.3333, 0.4746], ["Ga", 0.3333, 0.6667, 0.4746], ["Ga", 0.3333, 0.1667, 0.4746], ["Ga", 0.5, 0.5, 0.4746], ["Ga", 0.6667, 0.8333, 0.4746], ["Ga", 0.5, 0.0, 0.4746], ["Ga", 0.6667, 0.3333, 0.4746], ["Ga", 0.8333, 0.6667, 0.4746], ["Ga", 0.8333, 0.1667, 0.4746], ["N", 0.1667, 0.6667, 0.4613], ["N", 0.3333, 1.0, 0.4613], ["N", 0.1667, 0.1667, 0.4613], ["N", 0.3333, 0.5, 0.4613], ["N", 0.5, 0.8333, 0.4613], ["N", 0.5, 0.3333, 0.4613], ["N", 0.6667, 0.6667, 0.4613], ["N", 0.8333, 1.0, 0.4613], ["N", 0.6667, 0.1667, 0.4613], ["N", 0.8333, 0.5, 0.4613], ["N", 0.0, 0.8333, 0.4613], ["N", 1.0, 0.3333, 0.4613], ["Ga", 0.1667, 0.6667, 0.4207], ["Ga", 0.3333, 1.0, 0.4207], ["Ga", 0.1667, 0.1667, 0.4207], ["Ga", 0.3333, 0.5, 0.4207], ["Ga", 0.5, 0.8333, 0.4207], ["Ga", 0.5, 0.3333, 0.4207], ["Ga", 0.6667, 0.6667, 0.4207], ["Ga", 0.8333, 1.0, 0.4207], ["Ga", 0.6667, 0.1667, 0.4207], ["Ga", 0.8333, 0.5, 0.4207], ["Ga", 0.0, 0.8333, 0.4207], ["Ga", 1.0, 0.3333, 0.4207], ["N", 0.0, 0.5, 0.4074], ["N", 0.1667, 0.8333, 0.4074], ["N", 0.0, 0.0, 0.4074], ["N", 0.1667, 0.3333, 0.4074], ["N", 0.3333, 0.6667, 0.4074], ["N", 0.3333, 0.1667, 0.4074], ["N", 0.5, 0.5, 0.4074], ["N", 0.6667, 0.8333, 0.4074], ["N", 0.5, 0.0, 0.4074], ["N", 0.6667, 0.3333, 0.4074], ["N", 0.8333, 0.6667, 0.4074], ["N", 0.8333, 0.1667, 0.4074], ["Ga", 0.0, 0.5, 0.3668], ["Ga", 0.1667, 0.8333, 0.3668], ["Ga", 0.0, 0.0, 0.3668], ["Ga", 0.1667, 0.3333, 0.3668], ["Ga", 0.3333, 0.6667, 0.3668], ["Ga", 0.3333, 0.1667, 0.3668], ["Ga", 0.5, 0.5, 0.3668], ["Ga", 0.6667, 0.8333, 0.3668], ["Ga", 0.5, 0.0, 0.3668], ["Ga", 0.6667, 0.3333, 0.3668], ["Ga", 0.8333, 0.6667, 0.3668], ["Ga", 0.8333, 0.1667, 0.3668], ["N", 0.1667, 0.6667, 0.3535], ["N", 0.3333, 1.0, 0.3535], ["N", 0.1667, 0.1667, 0.3535], ["N", 0.3333, 0.5, 0.3535], ["N", 0.5, 0.8333, 0.3535], ["N", 0.5, 0.3333, 0.3535], ["N", 0.6667, 0.6667, 0.3535], ["N", 0.8333, 1.0, 0.3535], ["N", 0.6667, 0.1667, 0.3535], ["N", 0.8333, 0.5, 0.3535], ["N", 0.0, 0.8333, 0.3535], ["N", 1.0, 0.3333, 0.3535], ["H", 0.3333, 1.0, 0.3323], ["H", 0.1667, 0.1667, 0.3323], ["H", 0.3333, 0.5, 0.3323], ["H", 0.5, 0.8333, 0.3323], ["H", 0.6667, 0.6667, 0.3323], ["H", 0.6667, 0.1667, 0.3323], ["H", 0.8333, 0.5, 0.3323], ["H", 0.0, 0.8333, 0.3323], ["H", 1.0, 0.3333, 0.3323], ["Ga", 0.9994, 0.495, 0.9996], ["Ga", 0.1573, 0.8248, 0.9993], ["Ga", 0.9959, 0.9968, 0.0011], ["Ga", 0.1637, 0.3332, 0.0013], ["Ga", 0.3382, 0.673, 0.9986], ["Ga", 0.3313, 0.1634, 0.0], ["Ga", 0.4959, 0.496, 0.001], ["Ga", 0.6667, 0.8309, 0.0012], ["Ga", 0.4984, 0.9994, 0.9999], ["Ga", 0.6642, 0.3332, 0.0004], ["Ga", 0.829, 0.6643, 0.9986], ["Ga", 0.8298, 0.1609, 0.9996], ["N", 0.166, 0.6613, 0.0129], ["N", 0.3268, 0.9939, 0.0124], ["N", 0.1665, 0.1672, 0.0131], ["N", 0.3316, 0.5014, 0.0129], ["N", 0.5027, 0.8372, 0.0139], ["N", 0.497, 0.3307, 0.0139], ["N", 0.6634, 0.6604, 0.0143], ["N", 0.8311, 0.9964, 0.0145], ["N", 0.6645, 0.1667, 0.0131], ["N", 0.8343, 0.4996, 0.0121], ["N", 0.9936, 0.827, 0.0138], ["N", 0.9966, 0.3288, 0.0139], ["Ga", 0.1669, 0.6658, 0.0533], ["Ga", 0.3322, 0.9988, 0.0533], ["Ga", 0.1668, 0.1668, 0.0538], ["Ga", 0.3335, 0.501, 0.0536], ["Ga", 0.5004, 0.8339, 0.0539], ["Ga", 0.4998, 0.3333, 0.0541], ["Ga", 0.6669, 0.6659, 0.0541], ["Ga", 0.8331, 0.9996, 0.0542], ["Ga", 0.6666, 0.1665, 0.0536], ["Ga", 0.8339, 0.5007, 0.0532], ["Ga", 0.9989, 0.8319, 0.0537], ["Ga", 0.9993, 0.3327, 0.054], ["N", 0.0, 0.5, 0.0672], ["N", 0.1667, 0.8333, 0.0672], ["N", 0.0, 0.0, 0.0672], ["N", 0.1667, 0.3333, 0.0672], ["N", 0.3333, 0.6667, 0.0672], ["N", 0.3333, 0.1667, 0.0672], ["N", 0.5, 0.5, 0.0672], ["N", 0.6667, 0.8333, 0.0672], ["N", 0.5, 0.0, 0.0672], ["N", 0.6667, 0.3333, 0.0672], ["N", 0.8333, 0.6667, 0.0672], ["N", 0.8333, 0.1667, 0.0672], ["Ga", 0.0, 0.5, 0.1078], ["Ga", 0.1667, 0.8333, 0.1078], ["Ga", 0.0, 0.0, 0.1078], ["Ga", 0.1667, 0.3333, 0.1078], ["Ga", 0.3333, 0.6667, 0.1078], ["Ga", 0.3333, 0.1667, 0.1078], ["Ga", 0.5, 0.5, 0.1078], ["Ga", 0.6667, 0.8333, 0.1078], ["Ga", 0.5, 0.0, 0.1078], ["Ga", 0.6667, 0.3333, 0.1078], ["Ga", 0.8333, 0.6667, 0.1078], ["Ga", 0.8333, 0.1667, 0.1078], ["N", 0.1667, 0.6667, 0.1211], ["N", 0.3333, 1.0, 0.1211], ["N", 0.1667, 0.1667, 0.1211], ["N", 0.3333, 0.5, 0.1211], ["N", 0.5, 0.8333, 0.1211], ["N", 0.5, 0.3333, 0.1211], ["N", 0.6667, 0.6667, 0.1211], ["N", 0.8333, 1.0, 0.1211], ["N", 0.6667, 0.1667, 0.1211], ["N", 0.8333, 0.5, 0.1211], ["N", 0.0, 0.8333, 0.1211], ["N", 1.0, 0.3333, 0.1211], ["Ga", 0.1667, 0.6667, 0.1617], ["Ga", 0.3333, 1.0, 0.1617], ["Ga", 0.1667, 0.1667, 0.1617], ["Ga", 0.3333, 0.5, 0.1617], ["Ga", 0.5, 0.8333, 0.1617], ["Ga", 0.5, 0.3333, 0.1617], ["Ga", 0.6667, 0.6667, 0.1617], ["Ga", 0.8333, 1.0, 0.1617], ["Ga", 0.6667, 0.1667, 0.1617], ["Ga", 0.8333, 0.5, 0.1617], ["Ga", 0.0, 0.8333, 0.1617], ["Ga", 1.0, 0.3333, 0.1617], ["N", 0.0, 0.5, 0.175], ["N", 0.1667, 0.8333, 0.175], ["N", 0.0, 0.0, 0.175], ["N", 0.1667, 0.3333, 0.175], ["N", 0.3333, 0.6667, 0.175], ["N", 0.3333, 0.1667, 0.175], ["N", 0.5, 0.5, 0.175], ["N", 0.6667, 0.8333, 0.175], ["N", 0.5, 0.0, 0.175], ["N", 0.6667, 0.3333, 0.175], ["N", 0.8333, 0.6667, 0.175], ["N", 0.8333, 0.1667, 0.175], ["Ga", 0.0, 0.5, 0.2157], ["Ga", 0.1667, 0.8333, 0.2157], ["Ga", 0.0, 0.0, 0.2157], ["Ga", 0.1667, 0.3333, 0.2157], ["Ga", 0.3333, 0.6667, 0.2157], ["Ga", 0.3333, 0.1667, 0.2157], ["Ga", 0.5, 0.5, 0.2157], ["Ga", 0.6667, 0.8333, 0.2157], ["Ga", 0.5, 0.0, 0.2157], ["Ga", 0.6667, 0.3333, 0.2157], ["Ga", 0.8333, 0.6667, 0.2157], ["Ga", 0.8333, 0.1667, 0.2157], ["N", 0.1667, 0.6667, 0.229], ["N", 0.3333, 1.0, 0.229], ["N", 0.1667, 0.1667, 0.229], ["N", 0.3333, 0.5, 0.229], ["N", 0.5, 0.8333, 0.229], ["N", 0.5, 0.3333, 0.229], ["N", 0.6667, 0.6667, 0.229], ["N", 0.8333, 1.0, 0.229], ["N", 0.6667, 0.1667, 0.229], ["N", 0.8333, 0.5, 0.229], ["N", 0.0, 0.8333, 0.229], ["N", 1.0, 0.3333, 0.229], ["H", 0.3333, 1.0, 0.2501], ["H", 0.1667, 0.1667, 0.2501], ["H", 0.3333, 0.5, 0.2501], ["H", 0.5, 0.8333, 0.2501], ["H", 0.6667, 0.6667, 0.2501], ["H", 0.6667, 0.1667, 0.2501], ["H", 0.8333, 0.5, 0.2501], ["H", 0.0, 0.8333, 0.2501], ["H", 1.0, 0.3333, 0.2501], ["O", 0.007, 0.6831, 0.8219], ["Sn", 0.4493, 0.3874, 0.8219], ["Sn", 0.4353, 0.3788, 0.6606], ["O", 0.6821, 0.8427, 0.6215], ["Sn", 0.1512, 0.9784, 0.6492], ["Si", 0.2101, 0.0795, 0.8502], ["O", 0.2864, 0.9646, 0.789], ["O", 0.8491, 0.154, 0.6205], ["O", 0.0052, 0.1954, 0.8186], ["Si", 0.0262, 0.994, 0.9323], ["Sn", 0.2502, 0.5537, 0.8884], ["O", 0.992, 0.2914, 0.9171], ["O", 0.0145, 0.9802, 0.9651], ["O", 0.3332, 0.0013, 0.6617], ["O", 0.2372, 0.8, 0.9164], ["O", 0.611, 0.5494, 0.6728], ["O", 0.0352, 0.5767, 0.7589], ["O", 0.5012, 0.4932, 0.6212], ["O", 0.4951, 0.5036, 0.9611], ["Sn", 0.0014, 0.204, 0.8608], ["Si", 0.0885, 0.7585, 0.9311], ["O", 0.7871, 0.7381, 0.8716], ["Sn", 0.8446, 0.0106, 0.6445], ["Sn", 0.9035, 0.78, 0.6942], ["O", 0.3742, 0.706, 0.962], ["O", 0.1575, 0.8222, 0.6202], ["O", 0.3747, 0.6748, 0.6183], ["O", 0.7178, 0.2446, 0.921], ["O", 0.5277, 0.8251, 0.8023], ["O", 0.6791, 0.2167, 0.7835], ["Sn", 0.395, 0.6252, 0.7854], ["O", 0.4943, 0.3132, 0.7865], ["O", 0.1448, 0.1464, 0.923], ["O", 0.3557, 0.1858, 0.962], ["Sn", 0.8021, 0.4544, 0.9335], ["O", 0.0977, 0.9984, 0.8256], ["Sn", 0.6916, 0.6745, 0.8355], ["O", 0.896, 0.3929, 0.8146], ["O", 0.4934, 0.0118, 0.9612], ["O", 0.0458, 0.8698, 0.92], ["Sn", 0.2064, 0.17, 0.7058], ["O", 0.1663, 0.4112, 0.6198], ["O", 0.4584, 0.0167, 0.9078], ["O", 0.4157, 0.7477, 0.8942], ["Si", 0.6411, 0.6495, 0.951], ["O", 0.1086, 0.763, 0.9642], ["O", 0.6365, 0.9296, 0.9178], ["Si", 0.5824, 0.9171, 0.8317], ["O", 0.1811, 0.5398, 0.9258], ["O", 0.2417, 0.1986, 0.6645], ["O", 0.6697, 0.9719, 0.7225], ["O", 0.8872, 0.1157, 0.679], ["O", 0.3631, 0.2039, 0.8398], ["O", 0.3007, 0.5336, 0.7498], ["O", 0.6657, 0.7912, 0.9646], ["Sn", 0.3437, 0.5388, 0.705], ["Sn", 0.0857, 0.8551, 0.8003], ["O", 0.1694, 0.3543, 0.9615], ["Sn", 0.7251, 0.8844, 0.785], ["O", 0.1516, 0.5009, 0.7044], ["O", 0.1769, 0.6244, 0.6527], ["O", 0.9763, 0.6055, 0.9201], ["Si", 0.9365, 0.6421, 0.7509], ["Sn", 0.6694, 0.6676, 0.6396], ["O", 0.7155, 0.4723, 0.8992], ["O", 0.819, 0.8066, 0.8069], ["O", 0.8186, 0.667, 0.619], ["Si", 0.6412, 0.8134, 0.7241], ["O", 0.6216, 0.8191, 0.8515], ["O", 0.624, 0.6622, 0.9174], ["O", 0.9206, 0.6464, 0.7176], ["Sn", 0.8673, 0.1202, 0.7195], ["O", 0.8202, 0.0846, 0.8785], ["Sn", 0.8516, 0.213, 0.7913], ["O", 0.0626, 0.3381, 0.7781], ["Si", 0.0739, 0.6746, 0.6393], ["Si", 0.2595, 0.5522, 0.6379], ["O", 0.9746, 0.5471, 0.6191], ["Sn", 0.3065, 0.3098, 0.9376], ["Sn", 0.4338, 0.8454, 0.933], ["O", 0.0094, 0.0002, 0.6246], ["O", 0.3466, 0.4465, 0.9042], ["Sn", 0.0767, 0.44, 0.7414], ["O", 0.2007, 0.6732, 0.8626], ["O", 0.8512, 0.0617, 0.7669], ["O", 0.8783, 0.2869, 0.7377], ["O", 0.6505, 0.3385, 0.9621], ["O", 0.3134, 0.1199, 0.6187], ["O", 0.1425, 0.156, 0.8683], ["O", 0.8038, 0.828, 0.6652], ["Sn", 0.5138, 0.1721, 0.9356], ["O", 0.0724, 0.9728, 0.6895], ["O", 0.3383, 0.5121, 0.6624], ["Sn", 0.5469, 0.4792, 0.8941], ["O", 0.7732, 0.6242, 0.9599], ["O", 0.0046, 0.8014, 0.7632], ["O", 0.9695, 0.4347, 0.9617], ["O", 0.3738, 0.3749, 0.7043], ["O", 0.8809, 0.9724, 0.9185], ["O", 0.0193, 0.749, 0.6622], ["Sn", 0.723, 0.8544, 0.8907], ["Sn", 0.7216, 0.4043, 0.7938], ["O", 0.7323, 0.0361, 0.8178], ["O", 0.1765, 0.1669, 0.7795], ["O", 0.2432, 0.6328, 0.8042], ["O", 0.7935, 0.8247, 0.7221], ["O", 0.4506, 0.2906, 0.9143], ["O", 0.8349, 0.1301, 0.9637], ["O", 0.3152, 0.1162, 0.7304], ["O", 0.7838, 0.5464, 0.7655], ["O", 0.5341, 0.5874, 0.8045], ["O", 0.5228, 0.0616, 0.6198], ["Si", 0.1383, 0.2675, 0.796], ["O", 0.4791, 0.9565, 0.8465], ["Sn", 0.8063, 0.1206, 0.9238], ["Sn", 0.3365, 0.1383, 0.77], ["Sn", 0.3352, 0.879, 0.8768], ["O", 0.5035, 0.5199, 0.8567], ["O", 0.0751, 0.2112, 0.7256], ["O", 0.1011, 0.4143, 0.8602], ["Sn", 0.0831, 0.5579, 0.8288], ["Si", 0.4367, 0.1123, 0.6387], ["O", 0.227, 0.9672, 0.8681], ["Si", 0.0723, 0.4023, 0.9418], ["O", 0.5299, 0.2697, 0.6504], ["O", 0.5169, 0.7156, 0.7036], ["O", 0.6704, 0.4764, 0.8271], ["O", 0.5871, 0.754, 0.7567], ["O", 0.2765, 0.3945, 0.8102]]}, "structure_after_r2scan": {"lattice_angstrom": [[9.567, 5.524, 0.0], [-9.567, 5.524, 0.0], [0.0, 0.0, 48.171]], "sites_fractional": [["Ga", 0.9994, 0.504, 0.5836], ["Ga", 0.1678, 0.8318, 0.5817], ["Ga", 0.003, 0.0012, 0.5842], ["Ga", 0.1668, 0.3464, 0.5847], ["Ga", 0.3405, 0.6708, 0.5816], ["Ga", 0.329, 0.1622, 0.5816], ["Ga", 0.4975, 0.4992, 0.5828], ["Ga", 0.668, 0.8372, 0.5825], ["Ga", 0.5018, 0.0064, 0.5834], ["Ga", 0.6685, 0.3336, 0.5768], ["Ga", 0.832, 0.6678, 0.5821], ["Ga", 0.837, 0.1664, 0.5835], ["N", 0.1695, 0.6665, 0.5691], ["N", 0.333, 0.9984, 0.5684], ["N", 0.1659, 0.1737, 0.5711], ["N", 0.3355, 0.501, 0.5684], ["N", 0.5048, 0.8423, 0.5694], ["N", 0.4984, 0.331, 0.5697], ["N", 0.6627, 0.6672, 0.5691], ["N", 0.8378, 0.9999, 0.5694], ["N", 0.6714, 0.1684, 0.5688], ["N", 0.8323, 0.5017, 0.5682], ["N", 0.002, 0.836, 0.5694], ["N", 0.9981, 0.3372, 0.5698], ["Ga", 0.1671, 0.6665, 0.5288], ["Ga", 0.3334, 0.9991, 0.5284], ["Ga", 0.1655, 0.1681, 0.5296], ["Ga", 0.3331, 0.4996, 0.5286], ["Ga", 0.5008, 0.8348, 0.5289], ["Ga", 0.4987, 0.3334, 0.5282], ["Ga", 0.6658, 0.6669, 0.5289], ["Ga", 0.8343, 0.9997, 0.529], ["Ga", 0.6676, 0.1654, 0.5282], ["Ga", 0.8348, 0.5015, 0.5279], ["Ga", 0.0005, 0.8344, 0.5289], ["Ga", 0.9999, 0.3341, 0.5294], ["N", 0.0, 0.5, 0.5153], ["N", 0.1667, 0.8333, 0.5153], ["N", 0.0, 0.0, 0.5153], ["N", 0.1667, 0.3333, 0.5153], ["N", 0.3333, 0.6667, 0.5153], ["N", 0.3333, 0.1667, 0.5153], ["N", 0.5, 0.5, 0.5153], ["N", 0.6667, 0.8333, 0.5153], ["N", 0.5, 0.0, 0.5153], ["N", 0.6667, 0.3333, 0.5153], ["N", 0.8333, 0.6667, 0.5153], ["N", 0.8333, 0.1667, 0.5153], ["Ga", 0.0, 0.5, 0.4746], ["Ga", 0.1667, 0.8333, 0.4746], ["Ga", 0.0, 0.0, 0.4746], ["Ga", 0.1667, 0.3333, 0.4746], ["Ga", 0.3333, 0.6667, 0.4746], ["Ga", 0.3333, 0.1667, 0.4746], ["Ga", 0.5, 0.5, 0.4746], ["Ga", 0.6667, 0.8333, 0.4746], ["Ga", 0.5, 0.0, 0.4746], ["Ga", 0.6667, 0.3333, 0.4746], ["Ga", 0.8333, 0.6667, 0.4746], ["Ga", 0.8333, 0.1667, 0.4746], ["N", 0.1667, 0.6667, 0.4613], ["N", 0.3333, 1.0, 0.4613], ["N", 0.1667, 0.1667, 0.4613], ["N", 0.3333, 0.5, 0.4613], ["N", 0.5, 0.8333, 0.4613], ["N", 0.5, 0.3333, 0.4613], ["N", 0.6667, 0.6667, 0.4613], ["N", 0.8333, 1.0, 0.4613], ["N", 0.6667, 0.1667, 0.4613], ["N", 0.8333, 0.5, 0.4613], ["N", 0.0, 0.8333, 0.4613], ["N", 1.0, 0.3333, 0.4613], ["Ga", 0.1667, 0.6667, 0.4207], ["Ga", 0.3333, 1.0, 0.4207], ["Ga", 0.1667, 0.1667, 0.4207], ["Ga", 0.3333, 0.5, 0.4207], ["Ga", 0.5, 0.8333, 0.4207], ["Ga", 0.5, 0.3333, 0.4207], ["Ga", 0.6667, 0.6667, 0.4207], ["Ga", 0.8333, 1.0, 0.4207], ["Ga", 0.6667, 0.1667, 0.4207], ["Ga", 0.8333, 0.5, 0.4207], ["Ga", 0.0, 0.8333, 0.4207], ["Ga", 1.0, 0.3333, 0.4207], ["N", 0.0, 0.5, 0.4074], ["N", 0.1667, 0.8333, 0.4074], ["N", 0.0, 0.0, 0.4074], ["N", 0.1667, 0.3333, 0.4074], ["N", 0.3333, 0.6667, 0.4074], ["N", 0.3333, 0.1667, 0.4074], ["N", 0.5, 0.5, 0.4074], ["N", 0.6667, 0.8333, 0.4074], ["N", 0.5, 0.0, 0.4074], ["N", 0.6667, 0.3333, 0.4074], ["N", 0.8333, 0.6667, 0.4074], ["N", 0.8333, 0.1667, 0.4074], ["Ga", 0.0, 0.5, 0.3668], ["Ga", 0.1667, 0.8333, 0.3668], ["Ga", 0.0, 0.0, 0.3668], ["Ga", 0.1667, 0.3333, 0.3668], ["Ga", 0.3333, 0.6667, 0.3668], ["Ga", 0.3333, 0.1667, 0.3668], ["Ga", 0.5, 0.5, 0.3668], ["Ga", 0.6667, 0.8333, 0.3668], ["Ga", 0.5, 0.0, 0.3668], ["Ga", 0.6667, 0.3333, 0.3668], ["Ga", 0.8333, 0.6667, 0.3668], ["Ga", 0.8333, 0.1667, 0.3668], ["N", 0.1667, 0.6667, 0.3535], ["N", 0.3333, 1.0, 0.3535], ["N", 0.1667, 0.1667, 0.3535], ["N", 0.3333, 0.5, 0.3535], ["N", 0.5, 0.8333, 0.3535], ["N", 0.5, 0.3333, 0.3535], ["N", 0.6667, 0.6667, 0.3535], ["N", 0.8333, 1.0, 0.3535], ["N", 0.6667, 0.1667, 0.3535], ["N", 0.8333, 0.5, 0.3535], ["N", 0.0, 0.8333, 0.3535], ["N", 1.0, 0.3333, 0.3535], ["H", 0.3333, 1.0, 0.3323], ["H", 0.1667, 0.1667, 0.3323], ["H", 0.3333, 0.5, 0.3323], ["H", 0.5, 0.8333, 0.3323], ["H", 0.6667, 0.6667, 0.3323], ["H", 0.6667, 0.1667, 0.3323], ["H", 0.8333, 0.5, 0.3323], ["H", 0.0, 0.8333, 0.3323], ["H", 1.0, 0.3333, 0.3323], ["Ga", 0.0003, 0.4958, 0.9997], ["Ga", 0.158, 0.8248, 0.9994], ["Ga", 0.998, 0.998, 0.0013], ["Ga", 0.1646, 0.334, 0.0015], ["Ga", 0.3398, 0.6744, 0.9986], ["Ga", 0.3319, 0.1638, 1.0], ["Ga", 0.497, 0.4968, 0.0008], ["Ga", 0.6676, 0.8312, 0.0012], ["Ga", 0.4993, 0.0003, 0.0001], ["Ga", 0.6649, 0.3338, 0.0006], ["Ga", 0.8302, 0.6647, 0.9988], ["Ga", 0.8308, 0.1614, 0.9997], ["N", 0.1673, 0.6619, 0.0128], ["N", 0.3276, 0.9944, 0.0122], ["N", 0.1681, 0.1686, 0.0131], ["N", 0.3331, 0.5024, 0.0126], ["N", 0.5041, 0.8381, 0.0138], ["N", 0.4978, 0.3315, 0.0137], ["N", 0.6644, 0.6608, 0.0141], ["N", 0.8325, 0.997, 0.0143], ["N", 0.6658, 0.1675, 0.013], ["N", 0.8352, 0.5002, 0.012], ["N", 0.9947, 0.8279, 0.0137], ["N", 0.9975, 0.3296, 0.0137], ["Ga", 0.167, 0.6658, 0.0534], ["Ga", 0.3322, 0.9988, 0.0534], ["Ga", 0.1671, 0.1671, 0.0539], ["Ga", 0.3336, 0.5012, 0.0536], ["Ga", 0.5006, 0.834, 0.0539], ["Ga", 0.4998, 0.3334, 0.0541], ["Ga", 0.6669, 0.6659, 0.0541], ["Ga", 0.8331, 0.9996, 0.0542], ["Ga", 0.6668, 0.1666, 0.0537], ["Ga", 0.8341, 0.5009, 0.0534], ["Ga", 0.9989, 0.832, 0.0538], ["Ga", 0.9994, 0.3328, 0.054], ["N", 0.0, 0.5, 0.0672], ["N", 0.1667, 0.8333, 0.0672], ["N", 0.0, 0.0, 0.0672], ["N", 0.1667, 0.3333, 0.0672], ["N", 0.3333, 0.6667, 0.0672], ["N", 0.3333, 0.1667, 0.0672], ["N", 0.5, 0.5, 0.0672], ["N", 0.6667, 0.8333, 0.0672], ["N", 0.5, 0.0, 0.0672], ["N", 0.6667, 0.3333, 0.0672], ["N", 0.8333, 0.6667, 0.0672], ["N", 0.8333, 0.1667, 0.0672], ["Ga", 0.0, 0.5, 0.1078], ["Ga", 0.1667, 0.8333, 0.1078], ["Ga", 0.0, 0.0, 0.1078], ["Ga", 0.1667, 0.3333, 0.1078], ["Ga", 0.3333, 0.6667, 0.1078], ["Ga", 0.3333, 0.1667, 0.1078], ["Ga", 0.5, 0.5, 0.1078], ["Ga", 0.6667, 0.8333, 0.1078], ["Ga", 0.5, 0.0, 0.1078], ["Ga", 0.6667, 0.3333, 0.1078], ["Ga", 0.8333, 0.6667, 0.1078], ["Ga", 0.8333, 0.1667, 0.1078], ["N", 0.1667, 0.6667, 0.1211], ["N", 0.3333, 1.0, 0.1211], ["N", 0.1667, 0.1667, 0.1211], ["N", 0.3333, 0.5, 0.1211], ["N", 0.5, 0.8333, 0.1211], ["N", 0.5, 0.3333, 0.1211], ["N", 0.6667, 0.6667, 0.1211], ["N", 0.8333, 1.0, 0.1211], ["N", 0.6667, 0.1667, 0.1211], ["N", 0.8333, 0.5, 0.1211], ["N", 0.0, 0.8333, 0.1211], ["N", 1.0, 0.3333, 0.1211], ["Ga", 0.1667, 0.6667, 0.1617], ["Ga", 0.3333, 1.0, 0.1617], ["Ga", 0.1667, 0.1667, 0.1617], ["Ga", 0.3333, 0.5, 0.1617], ["Ga", 0.5, 0.8333, 0.1617], ["Ga", 0.5, 0.3333, 0.1617], ["Ga", 0.6667, 0.6667, 0.1617], ["Ga", 0.8333, 1.0, 0.1617], ["Ga", 0.6667, 0.1667, 0.1617], ["Ga", 0.8333, 0.5, 0.1617], ["Ga", 0.0, 0.8333, 0.1617], ["Ga", 1.0, 0.3333, 0.1617], ["N", 0.0, 0.5, 0.175], ["N", 0.1667, 0.8333, 0.175], ["N", 0.0, 0.0, 0.175], ["N", 0.1667, 0.3333, 0.175], ["N", 0.3333, 0.6667, 0.175], ["N", 0.3333, 0.1667, 0.175], ["N", 0.5, 0.5, 0.175], ["N", 0.6667, 0.8333, 0.175], ["N", 0.5, 0.0, 0.175], ["N", 0.6667, 0.3333, 0.175], ["N", 0.8333, 0.6667, 0.175], ["N", 0.8333, 0.1667, 0.175], ["Ga", 0.0, 0.5, 0.2157], ["Ga", 0.1667, 0.8333, 0.2157], ["Ga", 0.0, 0.0, 0.2157], ["Ga", 0.1667, 0.3333, 0.2157], ["Ga", 0.3333, 0.6667, 0.2157], ["Ga", 0.3333, 0.1667, 0.2157], ["Ga", 0.5, 0.5, 0.2157], ["Ga", 0.6667, 0.8333, 0.2157], ["Ga", 0.5, 0.0, 0.2157], ["Ga", 0.6667, 0.3333, 0.2157], ["Ga", 0.8333, 0.6667, 0.2157], ["Ga", 0.8333, 0.1667, 0.2157], ["N", 0.1667, 0.6667, 0.229], ["N", 0.3333, 1.0, 0.229], ["N", 0.1667, 0.1667, 0.229], ["N", 0.3333, 0.5, 0.229], ["N", 0.5, 0.8333, 0.229], ["N", 0.5, 0.3333, 0.229], ["N", 0.6667, 0.6667, 0.229], ["N", 0.8333, 1.0, 0.229], ["N", 0.6667, 0.1667, 0.229], ["N", 0.8333, 0.5, 0.229], ["N", 0.0, 0.8333, 0.229], ["N", 1.0, 0.3333, 0.229], ["H", 0.3333, 1.0, 0.2501], ["H", 0.1667, 0.1667, 0.2501], ["H", 0.3333, 0.5, 0.2501], ["H", 0.5, 0.8333, 0.2501], ["H", 0.6667, 0.6667, 0.2501], ["H", 0.6667, 0.1667, 0.2501], ["H", 0.8333, 0.5, 0.2501], ["H", 0.0, 0.8333, 0.2501], ["H", 1.0, 0.3333, 0.2501], ["O", 0.0024, 0.6882, 0.822], ["Sn", 0.4578, 0.3917, 0.8214], ["Sn", 0.4379, 0.3823, 0.6605], ["O", 0.6837, 0.8437, 0.6214], ["Sn", 0.1544, 0.9796, 0.6489], ["Si", 0.2208, 0.0897, 0.8505], ["O", 0.2727, 0.9643, 0.7909], ["O", 0.8468, 0.153, 0.6204], ["O", 0.0149, 0.2076, 0.8204], ["Si", 0.0302, 0.996, 0.9325], ["Sn", 0.2524, 0.56, 0.8889], ["O", 0.996, 0.2932, 0.9168], ["O", 0.0244, 0.9883, 0.9653], ["O", 0.3365, 0.0045, 0.6618], ["O", 0.242, 0.8057, 0.9172], ["O", 0.6135, 0.5523, 0.6729], ["O", 0.0399, 0.5853, 0.7597], ["O", 0.5024, 0.4945, 0.6213], ["O", 0.498, 0.5054, 0.9606], ["Sn", 0.0165, 0.2139, 0.8631], ["Si", 0.0907, 0.7596, 0.9313], ["O", 0.8005, 0.7478, 0.8711], ["Sn", 0.8473, 0.0121, 0.6441], ["Sn", 0.9081, 0.7835, 0.6939], ["O", 0.376, 0.7092, 0.962], ["O", 0.1584, 0.8233, 0.6204], ["O", 0.373, 0.6746, 0.6184], ["O", 0.7227, 0.2488, 0.9209], ["O", 0.532, 0.8289, 0.8027], ["O", 0.6896, 0.2212, 0.7837], ["Sn", 0.3984, 0.6273, 0.7866], ["O", 0.4997, 0.3166, 0.7856], ["O", 0.1463, 0.1475, 0.9217], ["O", 0.3571, 0.1868, 0.9617], ["Sn", 0.8065, 0.4585, 0.9339], ["O", 0.0912, 0.0015, 0.8294], ["Sn", 0.6998, 0.6774, 0.8358], ["O", 0.9026, 0.4022, 0.8152], ["O", 0.4981, 0.0153, 0.9612], ["O", 0.0476, 0.8705, 0.9201], ["Sn", 0.2106, 0.172, 0.7059], ["O", 0.1697, 0.4095, 0.6201], ["O", 0.4643, 0.0215, 0.908], ["O", 0.4188, 0.7508, 0.8944], ["Si", 0.6439, 0.6523, 0.9508], ["O", 0.1048, 0.76, 0.9644], ["O", 0.6404, 0.9331, 0.9169], ["Si", 0.5858, 0.9179, 0.8325], ["O", 0.1822, 0.5424, 0.9262], ["O", 0.2451, 0.2026, 0.6646], ["O", 0.6788, 0.9767, 0.7233], ["O", 0.8899, 0.1167, 0.6787], ["O", 0.3703, 0.202, 0.8365], ["O", 0.3056, 0.5402, 0.7509], ["O", 0.6671, 0.7937, 0.9644], ["Sn", 0.3493, 0.542, 0.7056], ["Sn", 0.0688, 0.8633, 0.8014], ["O", 0.1706, 0.3549, 0.9613], ["Sn", 0.7285, 0.8896, 0.785], ["O", 0.159, 0.5075, 0.7052], ["O", 0.1754, 0.6223, 0.6529], ["O", 0.9801, 0.6074, 0.9193], ["Si", 0.9406, 0.6494, 0.7511], ["Sn", 0.6717, 0.6694, 0.6395], ["O", 0.7165, 0.4755, 0.9], ["O", 0.827, 0.8145, 0.807], ["O", 0.8191, 0.6667, 0.6189], ["Si", 0.6466, 0.8168, 0.7244], ["O", 0.6257, 0.8192, 0.8519], ["O", 0.6287, 0.6663, 0.917], ["O", 0.9277, 0.653, 0.7178], ["Sn", 0.8733, 0.1297, 0.7189], ["O", 0.8317, 0.088, 0.8785], ["Sn", 0.8581, 0.2161, 0.7947], ["O", 0.0641, 0.3403, 0.7783], ["Si", 0.074, 0.6743, 0.6392], ["Si", 0.2595, 0.5515, 0.6381], ["O", 0.9766, 0.5481, 0.6187], ["Sn", 0.3068, 0.3095, 0.9374], ["Sn", 0.4396, 0.8496, 0.9332], ["O", 0.0122, 0.0025, 0.6245], ["O", 0.3488, 0.4506, 0.9047], ["Sn", 0.0812, 0.4488, 0.7421], ["O", 0.2002, 0.6812, 0.8635], ["O", 0.8566, 0.0698, 0.7685], ["O", 0.8856, 0.2985, 0.7352], ["O", 0.6534, 0.3408, 0.9621], ["O", 0.3147, 0.1219, 0.6189], ["O", 0.1753, 0.1892, 0.8675], ["O", 0.8073, 0.8303, 0.665], ["Sn", 0.5181, 0.1758, 0.9358], ["O", 0.0778, 0.9748, 0.6893], ["O", 0.34, 0.5145, 0.6629], ["Sn", 0.5465, 0.4799, 0.8949], ["O", 0.7762, 0.6272, 0.9596], ["O", 0.0022, 0.8077, 0.7634], ["O", 0.9709, 0.4368, 0.9614], ["O", 0.3773, 0.3776, 0.7049], ["O", 0.883, 0.9722, 0.9194], ["O", 0.0199, 0.7485, 0.6623], ["Sn", 0.7311, 0.8579, 0.8908], ["Sn", 0.7274, 0.4078, 0.793], ["O", 0.7356, 0.039, 0.8193], ["O", 0.1757, 0.1671, 0.7811], ["O", 0.2485, 0.6364, 0.806], ["O", 0.7953, 0.8218, 0.7219], ["O", 0.4505, 0.2895, 0.9138], ["O", 0.841, 0.1365, 0.9635], ["O", 0.316, 0.1185, 0.7316], ["O", 0.7867, 0.5509, 0.7652], ["O", 0.5427, 0.5938, 0.805], ["O", 0.5236, 0.0645, 0.6194], ["Si", 0.1432, 0.2748, 0.7965], ["O", 0.4816, 0.9562, 0.8472], ["Sn", 0.8091, 0.123, 0.9238], ["Sn", 0.3356, 0.1382, 0.7712], ["Sn", 0.3386, 0.8844, 0.8775], ["O", 0.5115, 0.5195, 0.8568], ["O", 0.0776, 0.2084, 0.726], ["O", 0.1064, 0.422, 0.8612], ["Sn", 0.0855, 0.5704, 0.8295], ["Si", 0.4397, 0.1158, 0.6388], ["O", 0.2387, 0.982, 0.8697], ["Si", 0.0741, 0.4036, 0.9419], ["O", 0.5328, 0.2735, 0.6504], ["O", 0.5189, 0.7216, 0.7043], ["O", 0.6777, 0.48, 0.8264], ["O", 0.5932, 0.758, 0.757], ["O", 0.2867, 0.4029, 0.809]]}, "definitions": "The barrier for holes is the channel's valence edge less the insulator's, and that for electrons is the insulator's conduction edge less the channel's. By our own rule, the glass's valence edge passes over one filled level for every 20 anions, which in oxides usually puts it 0.2 to 0.7 eV under the highest, and with nitrogen can put it further. Its conduction edge passes over up to as many empty levels that are spread over fewer than ten atoms.", "run_times": ["r²SCAN and HSE06 on the channel's crystal (4 atoms): 11 s on 16 vCPUs (Intel Xeon).", "melt, quench and vibrations of the glass with PET-MAD, 6 runs (111 atoms): 2,125 to 2,832 s each on 4 vCPUs (AMD EPYC).", "r²SCAN relaxation of the glass in the DFT code, 6 runs (111 atoms): 274 to 1,076 s each on 16 vCPUs (AMD EPYC, Intel Xeon).", "levels of the glass in the DFT code, once with HSE06 and twice with dielectric-dependent PBE0, 6 runs (111 atoms): 330 to 627 s each on 16 vCPUs (AMD EPYC, Intel Xeon).", "melt and quench of the insulator on the channel with PET-MAD, 10 runs (297 atoms): 1,332 to 1,778 s each on 16 vCPUs (AMD EPYC).", "r²SCAN relaxation of the stack in the DFT code, 10 runs (387 atoms): 446 to 1,909 s each on 16 vCPUs (AMD EPYC, Intel Xeon)."]}